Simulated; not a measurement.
{"formula": "V2GaGe2", "space_group": "Cmce", "property": "magnetic ground state among collinear orders", "method": {"name": "r²SCAN", "program": "dft", "known_error": "On metals of V to Ni other than oxides and halides in our tests, it told rightly whether a magnet has a net moment or is an antiferromagnet in 82 of 96, made strong magnets' net moments 14% too large on average, and gave moments to 13 of 22 that have no magnetic order. Its competing phases and elements may have used any of our builds. Put on one zero, their energies agreed within 0.13 meV per atom in nine of ten, but about one magnetic run in fifty ended in another state."}, "notes": ["The moments are spins alone, and a site's is that within a sphere whose radius is about 0.4 of its atom's shortest bond.", "A label such as V1 counts that element's sites, in the structure's order.", "Plain r²SCAN's moments in the antiferromagnetic metals that we tested were about right where the measured ones are large, but 1 to 2 μB too high where those are about 2 μB or less. Plain r²SCAN also gives moments, small or large, to many metals that have no magnetic order."], "caution": "Some of these results are doubtful; see the notes after them.", "values": {"magnetic_order": "antiferromagnetic", "kind_of_order_is_decided_in_this_method": true, "net_moment_μB_per_formula_unit": 0.0, "site_moments_μB": {"V1": [0.18, -0.18], "V2": [0.59, -0.59]}, "list_of_orders": [{"order": "the ground state's order (spins opposed in none of the V2–V2 pairs at 3.06 Å, none at 3.55 Å and all at 6.71 Å)", "energy_meV_per_magnetic_atom": -2.6}, {"order": "spins opposed in all of the V2–V2 pairs at 3.06 Å, all at 3.55 Å and none at 6.71 Å (0.4 μB on V)", "energy_meV_per_magnetic_atom": -1.2}, {"order": "spins opposed in all of the V2–V2 pairs at 3.06 Å, all at 3.55 Å and all at 6.71 Å (0.4 μB on V)", "energy_meV_per_magnetic_atom": -1.1}, {"order": "spins opposed in all of the V2–V2 pairs at 3.06 Å, none at 3.55 Å and all at 6.71 Å (0.4 μB on V)", "energy_meV_per_magnetic_atom": -0.3}, {"order": "no moments", "energy_meV_per_magnetic_atom": 0}]}, "structure": {"cell": {"a": 5.235, "b": 18.262, "c": 6.274}, "sites": [["V", "8e", 0.25, 0.1673, 0.25], ["V", "8f", 0, 0.0827, 0.5579], ["Ga", "8e", 0.25, 0.022, 0.25], ["Ge", "8f", 0, 0.118, 0.9341], ["Ge", "8f", 0, 0.2231, 0.5743]], "relaxed_in": "r²SCAN", "starting_structure": "a calculated one from the Open Quantum Materials Database"}, "ground_state": {"method": "r²SCAN", "program": "dft", "energy_above_hull_meV_per_atom": 65}, "notes_on_the_results": {"notes": ["By their coarse meshes of k-points, the list's energies can be several meV off.", "Spins are parallel out to 6.32 Å, and opposed in all of the V2–V2 pairs at 6.69 Å and in all at 6.87 Å. That leaves out the V atoms with smaller moments. The spins form (010) layers 3.0 to 6.1 Å apart, two up and two down. Only some starts reach its moments, and DFT often gives such a metal moments that the real one lacks, so this one's may not be real.", "This is the lowest state found from 14 collinear starts. The list's distances and energies, per magnetic atom, are from rougher runs with fewer k-points, on the structure relaxed from parallel spins. With the two compared states relaxed and with the full k-points, this state lies 5.2 meV per magnetic atom below the state without moments. The atoms that count as magnetic here are half of the V."]}}